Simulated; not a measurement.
{"formula": "Zr4CrZn3", "space_group": "P4/mmm", "property": "electric field gradients and quadrupole couplings", "method": {"name": "r²SCAN", "program": "dft", "known_error": "In our tests on 74 crystals, none a known magnet or with a U, 83 quadrupole couplings lay typically 10% from the measured ones, but small ones can be far off, and in four salts with nearly degenerate d orbitals Fe's Mössbauer splittings were mostly 1.6 to 3 times too large."}, "notes": ["The gradients are for atoms at rest. Vzz is the tensor's principal value of largest size. A coupling is the size of eQVzz/h, for the isotope's tabulated quadrupole moment Q (Stone, IAEA, INDC(NDS)-0833, 2021). A site's number counts its element's sites in the structure's order.", "The gradients are those of the magnetic state, whose order, uneven filling of the orbitals or slight distortion can give a site a gradient or an asymmetry that the structure's symmetry forbids. Where it makes a site's atoms differ, the largest is given. An NQR line leaves out the hyperfine field of that order, which would split it.", "The remaining notes are on the crystal's structure and ground state.", "r²SCAN puts the magnetic metals Cr, Fe and Co too low in energy beside many of their compounds, so one that has been made can seem unstable, most of all where that element is among its competing phases.", "r²SCAN can give a metal moments that are too large, or that the real one lacks, and can choose the wrong order."], "caution": "Some of these results are doubtful; see the notes after them.", "values": {"sites": {"Zr1": {"Vzz_1e21_V_per_m2": -0.31, "asymmetry": 0.0, "isotope": "91Zr", "quadrupole_coupling_size_MHz": 1.3, "highest_NQR_line_MHz": 0.39}, "Zr2": {"Vzz_1e21_V_per_m2": 0.35, "asymmetry": 0.0, "isotope": "91Zr", "quadrupole_coupling_size_MHz": 1.49, "highest_NQR_line_MHz": 0.447}, "Cr": {"Vzz_1e21_V_per_m2": 0.66, "asymmetry": 0.0, "isotope": "53Cr", "quadrupole_coupling_size_MHz": 2.39, "highest_NQR_line_MHz": 1.2}, "Zn1": {"Vzz_1e21_V_per_m2": 0.25, "asymmetry": 0.0, "Vzz_axis": "along c", "isotope": "67Zn", "quadrupole_coupling_size_MHz": 0.725, "highest_NQR_line_MHz": 0.217}, "Zn2": {"Vzz_1e21_V_per_m2": 0.39, "asymmetry": 0.0, "Vzz_axis": "along c", "isotope": "67Zn", "quadrupole_coupling_size_MHz": 1.16, "highest_NQR_line_MHz": 0.348}}}, "structure": {"cell": {"a": 3.297, "c": 13.49}, "sites": [["Zr", "2g", 0, 0, 0.1236], ["Zr", "2g", 0, 0, 0.3748], ["Cr", "1c", 0.5, 0.5, 0], ["Zn", "1d", 0.5, 0.5, 0.5], ["Zn", "2h", 0.5, 0.5, 0.2506]], "relaxed_in": "r²SCAN", "starting_structure": "a calculated one from the Alexandria database"}, "ground_state": {"method": "r²SCAN", "program": "dft", "energy_above_hull_meV_per_atom": 55, "magnetic_order": "ferromagnetic", "kind_of_order_is_decided_in_this_method": false}, "notes_on_the_results": {"notes": ["At Zn1, a coarser mesh of k-points changes the gradient by 5%.", "At Zr1, Zr2 and Cr, a coarser mesh of k-points may change the gradient by up to a quarter, or by 0.04 × 10²¹ V/m² where it is small.", "The remaining notes are on the crystal's structure and ground state.", "The magnetic order is undecided, since the lowest states are too close to rank with confidence."]}, "run_times": {"this_property": ["r²SCAN single point with electric field gradients, 2 runs (8 atoms, spin-polarised): 56 s (2,592 k-points) and 59 s (1,350 k-points) on 16 vCPUs (AMD EPYC)."]}}